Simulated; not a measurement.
{"step": "Al(hfac)I2* → Al(hfac)I* + I*", "abbreviations": {"hfac": "hexafluoroacetylacetonate, C5HO2F6"}, "face": "θ-CuAl₂(101)", "about": "Part of a network of reactions for the thermal atomic layer deposition of CuAl2 on itself. The slab was cut from the crystal at rev-vdW-DF2's lattice (a = 6.044, c = 4.870 Å), and is 6.3 Å thick, with its lowest 42% of atoms held and Al and Cu outermost. In rev-vdW-DF2 its surface energy is 20% above that of the lowest face that was tried, (001), at chemical potentials midway between those of the film's equilibria with its two neighbouring solids. In rev-vdW-DF2's tests of this slab with Cl, CO and an adatom, a finer k-mesh than the energies' moved an energy of adsorption by up to 0.03 eV (2.5%), a wider cell (where the site was the same) by 0.01 eV (1.1%), and more held layers by 0.11 eV (10.4%), where the percentages are of those energies' mean size. By rev-vdW-DF2's static energies this ending would take up more Al even at the film's Al-poor limit, so a lone fragment here binds to a face that would probably be partly covered. The film is taken to be this form of the crystal, though it may grow in another, or be amorphous.", "method": "Plane-wave PAW DFT in our DFT code. rev-vdW-DF2 made the structures and vibrations, from starts that learned potentials proposed, and r²SCAN+rVV10, optB88-vdW and RPBE are single points on those structures. optB88-vdW is close kin to rev-vdW-DF2, so their agreement shows little, and RPBE has no dispersion, so it binds large fragments too weakly. A star marks what is adsorbed. Each fragment is alone in its cell on a clean face, where a film that grows is crowded and rough. Energies are electronic, with no zero-point energy unless they say so. The slab is Al64Cu32, with its lowest 40 atoms held, in a cell of 1.88 nm² by 25 Å, with a dipole correction. Its k-mesh is 2×2 shifted for structures and 2×2 shifted for energies, which are extrapolated from a Gaussian smearing of 0.2 eV. Each energy had a search for lower electronic states. rev-vdW-DF2's also tested for a magnet, and the other methods have spin only where it found one. Wavenumbers are with the slab held still, so by the reduced mass the stretch of a bond to one of its atoms is too low, by up to about half where that atom is much the lighter. Reactants and products are each at their lowest found, and apart, from runs that aren't among those timed here. Free molecules and solids were relaxed in rev-vdW-DF2 too, in cells and meshes of their own, and each method has one cutoff for them and the slab. Atoms count as bonded within 1.22 times the sum of their covalent radii plus 0.1 Å, and hollows of different stacking aren't told apart.", "search": "The learned potential PET-MAD began 18 scans and 40 guesses with the bonds half made, and refined the lowest, which it also tried at 24 other places. Another learned potential climbed from 32 copies of the lowest tops. DFT tried 4 of the lowest paths, and a lower one may exist. Moves between sites and conformers are taken to be faster than the step. One calculator jumped between all these structures, which is the likely cause of any warning on its trajectory's energy.", "known_errors": ["Against 15 barriers of small molecules on Ru, Rh, Ir and NiAl, derived from measurements (three are those of functionals that match molecular beams, one of them RPBE), the mean absolute error was 0.41 eV (46% of the mean size) in rev-vdW-DF2, 0.50 (55%) in r²SCAN+rVV10, 0.35 (39%) in optB88-vdW and 0.16 (18%) in RPBE. On average rev-vdW-DF2 put the 7 from the gas 0.56 eV (77%) too low, the 5 splittings on the surface 0.29 eV (31%) too low and the 3 recombinations 0.28 eV (22%) too high. In rev-vdW-DF2, 29 differences between them of over 0.2 eV (0.87 on average) were 58% off, and 86% had the right sign. So rev-vdW-DF2 missed our pass mark (0.2 eV and 25%, with differences under 50% off and 85% right in sign). RPBE met it. Trends between faces are barely tested. No measured case had a halogen, a precursor or a large ligand, or was on Mo or a silicide.", "In all 26 whole reactions that were checked against tabulated enthalpies (of metal halides, carbonyls and RuO₄), all four methods put the way from the gaseous precursor to the film too far uphill, by a mean 1.6 to 1.9 eV a molecule (47% to 57% of the mean size). Their spread doesn't show this error, and how it's shared among the steps is unknown.", "A random 162 steps were searched again on PET-MAD alone, about three times as hard and from another seed. In rev-vdW-DF2 its top was over 0.1 eV lower (about 14% of a typical barrier) in 24, and that much higher in 11. Only 10 of the lower ones were converged saddles that lead to the products, and those were at most 0.5 eV lower.", "As a test of the program alone, VASP made r²SCAN+rVV10 single points on the same structures for 1099 steps of smaller fragments without spin. Its barriers differed from our DFT code's by a mean 0.004 eV (0.6% of their mean size), and by at most 0.03."], "outcome": "The top is a saddle that was converged on DFT's forces, with a negative curvature along its mode. DFT relaxations from its two sides gave the structures before and after it. Those could stop at 0.05 eV/Å, so either may be a shelf and no true minimum.", "top_above_the_reactants_eV": {"rev-vdW-DF2": 0.12, "r²SCAN+rVV10": 0.1, "optB88-vdW": 0.11, "RPBE": 0.05, "range": "0.07 eV, of values near zero (0.02 eV without RPBE)"}, "top_above_the_free_molecule_eV": {"rev-vdW-DF2": -1.76, "r²SCAN+rVV10": -1.97, "optB88-vdW": -1.95, "RPBE": 0.17, "range": "2.14 eV, 146% of their mean size (0.21 eV without RPBE)", "signs": "differ, but only by RPBE's"}, "reaction_energy_eV": {"rev-vdW-DF2": -0.72, "r²SCAN+rVV10": -0.84, "optB88-vdW": -0.74, "RPBE": -0.76, "range": "0.12 eV, 16% of their mean size (0.12 eV without RPBE)", "signs": "agree"}, "rates": {"about": "By transition-state theory, at kT/h over the highest in free energy of the top and the two sides, with no tunnelling, diffusion or count of equivalent paths. Where two fragments meet, a constant is per site, and is to be multiplied by both coverages. The adsorbate's atoms vibrate harmonically on a rigid slab, with imaginary modes and those under 50 cm⁻¹ raised to that, which understates the entropy of what is loosely bound.", "°C": [200, 300, 400], "forward": {"rev-vdW-DF2_zero_point_change_to_the_top_eV": 0.0, "rev-vdW-DF2_prefactor_over_the_top_at_300_°C_per_s": "1.5e+12", "log10_rate_constant_per_s": {"rev-vdW-DF2": [10.9, 11.1, 11.3], "r²SCAN+rVV10": [11.1, 11.3, 11.5], "optB88-vdW": [11.0, 11.2, 11.4], "RPBE": [11.7, 11.8, 11.8], "range": [0.8, 0.7, 0.5], "range_without_RPBE": [0.2, 0.2, 0.2]}}, "backward": {"rev-vdW-DF2_zero_point_change_to_the_top_eV": -0.01, "rev-vdW-DF2_prefactor_over_the_top_at_300_°C_per_s": "2.8e+12", "log10_rate_constant_per_s": {"rev-vdW-DF2": [3.6, 5.2, 6.3], "r²SCAN+rVV10": [2.5, 4.2, 5.5], "optB88-vdW": [3.6, 5.1, 6.2], "RPBE": [3.9, 5.4, 6.5], "range": [1.4, 1.2, 1.0], "range_without_RPBE": [1.1, 1.0, 0.8]}}, "from_the_gas": {"about": "Of an ideal gas that is trapped at every collision, and then either leaves or takes this step, on 15 sites a nm².", "collisions_per_site_and_s_at_10_Pa": [3700.0, 3300.0, 3100.0], "log10_chance_per_collision": {"rev-vdW-DF2": [0.0, 0.0, 0.0], "r²SCAN+rVV10": [0.0, 0.0, 0.0], "optB88-vdW": [0.0, 0.0, 0.0], "RPBE": [-8.7, -8.3, -8.0], "range": [8.7, 8.3, 8.0], "range_without_RPBE": [0.0, 0.0, 0.0]}}}, "in_rev-vdW-DF2": {"apart": {"Al(hfac)I2*": "Al to 1 Al and 1 Cu; I to 1 Al; O to 1 Al; C to 1 Cu", "Al(hfac)I*": "Al to 2 Al and 1 Cu; O to 1 Al (×2); C to 1 Al", "I*": "I to 1 Al and 1 Cu"}, "along_the_path": {"before": {"eV_against_the_top_on_the_structures_mesh": -0.11, "parting_Al1–I3_Å": 2.98, "bonded": "Al to 1 Al and 1 Cu; I to 1 Al; O to 1 Al; C to 1 Cu"}, "top": {"eV_against_the_top_on_the_structures_mesh": 0.0, "parting_Al1–I3_Å": 3.83, "bonded": "Al to 1 Al and 1 Cu; I to 1 Al; O to 1 Al; C to 1 Cu"}, "after": {"eV_against_the_top_on_the_structures_mesh": -0.57, "parting_Al1–I3_Å": 4.91, "bonded": "Al to 2 Al and 1 Cu; I to 1 Al and 1 Cu; O to 1 Al (×2); C to 1 Cu"}}, "at_the_top": {"bonds_to_the_slab_Å": {"Al1–Cu(s)": [2.5], "Al1–Al(s)": [2.75], "I3–Al(s)": [2.58], "O4–Al(s)": [1.8], "C5–Cu(s)": [2.11]}, "own_bonds_Å": {"Al1–I2": 2.54, "Al1–O4": 1.88, "O4–C5": 1.48, "C5–C6": 1.49, "C6–C8": 1.36, "Al1–O9": 1.76, "C8–O9": 1.34, "C8–C10": 1.52, "C10–F11": 1.35, "C10–F12": 1.36, "C10–F13": 1.36, "C5–C14": 1.52, "C14–F15": 1.36, "C14–F16": 1.37, "C14–F17": 1.36}, "bader_charge_e": -1.44, "bader_charges_e": {"Al1": 2.16, "I2": -0.68, "I3": -0.62, "O4": -1.43, "C5": 0.22, "C6": -0.04, "C8": 0.61, "O9": -1.33, "C10": 1.72, "F11": -0.62, "F12": -0.64, "F13": -0.65, "C14": 1.7, "F15": -0.64, "F16": -0.66, "F17": -0.62}, "work_function_eV": {"clean": 4.58, "with_it": 5.32}, "d_band_centre_of_the_bonded_atoms_when_clean_eV": -3.3, "largest_move_of_a_slab_atom_Å": 0.75, "wavenumbers_cm-1": "22i 13 23 29 38 48 49 51 67 71 83 101 117 121 143 157 215 228 255 288 296 326 358 374 392 481 494 497 536 547 595 608 653 674 707 738 769 786 865 913 1015 1047 1066 1081 1097 1125 1167 1237 1340 1579 3100", "structure_Å": "Al1 0.00 0.00 1.99; I2 2.04 1.01 3.12; I3 -1.05 3.64 2.53; O4 0.60 -1.71 1.49; C5 -0.06 -3.02 1.70; C6 -1.42 -2.85 2.28; H7 -2.02 -3.76 2.33; C8 -1.94 -1.72 2.83; O9 -1.38 -0.52 2.95; C10 -3.32 -1.74 3.46; F11 -3.25 -1.53 4.79; F12 -4.11 -0.76 2.94; F13 -3.97 -2.92 3.27; C14 0.84 -3.74 2.70; F15 0.34 -4.97 3.00; F16 2.11 -3.93 2.23; F17 0.97 -3.06 3.87; Cu(s) -0.48 0.78 -0.33; Al(s) 0.59 -1.43 -0.28; Al(s) -0.63 3.29 0.01; Cu(s) -0.05 -4.04 -0.14"}}, "notes": ["Whatever has over nine atoms other than H is in a wider cell than the rest. Each energy is taken against its own cell's clean slab.", "In RPBE the reactant lies above the free molecule at this structure, so that method's rates here mean little.", "No barrier was sought between the gas and its adsorbed state."], "run_times": ["a search for a fragment's poses with the learned potential PET-MAD (113 atoms): 1,488 s on 16 vCPUs (AMD EPYC).", "a search for a step's saddles with the learned potential PET-MAD (113 atoms): 1,777 s on 16 vCPUs (Intel Xeon).", "rev-vdW-DF2 search for a saddle and its ends in our DFT code, with the learned potential PET-MAD choosing the steps, 2 runs (113 atoms): 1,340 to 1,659 s each on 16 vCPUs (Intel Xeon).", "rev-vdW-DF2 relaxation of a slab in our DFT code (96 atoms): 142 s on 16 vCPUs (Intel Xeon).", "rev-vdW-DF2 single point on a slab in our DFT code, with a search for lower electronic states, 3 runs (96 to 113 atoms): 40 to 200 s each on 16 vCPUs (Intel Xeon).", "r²SCAN+rVV10 single point on a slab in our DFT code, with a search for lower electronic states, 2 runs (96 to 113 atoms): 136 to 212 s each on 16 vCPUs (AMD EPYC, Intel Xeon).", "optB88-vdW single point on a slab in our DFT code, with a search for lower electronic states, 2 runs (96 to 113 atoms): 31 to 53 s each on 16 vCPUs (AMD EPYC).", "RPBE single point on a slab in our DFT code, with a search for lower electronic states, 2 runs (96 to 113 atoms): 27 to 129 s each on 16 vCPUs (AMD EPYC, Intel Xeon).", "searches for saddles and their ends with a learned potential, and not DFT (113 atoms): 27 s on one shared H100.", "rev-vdW-DF2 force constants of an adsorbate by finite differences in our DFT code, 3 runs (113 atoms): 1,554 to 1,739 s each on 16 vCPUs (Intel Xeon)."]}